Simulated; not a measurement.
{"formula": "Ca2TiRuO6", "space_group": "P2_1/c", "property": "relaxed structure and formation energy", "method": {"name": "r²SCAN", "program": "dft", "known_error": "On oxides and halides in our tests, it missed measured formation enthalpies by 0.07 eV per atom and volumes by 1% on average. Its competing phases and elements may have used any of our builds. Put on one zero, their energies agreed within 0.13 meV per atom in nine of ten, but about one magnetic run in fifty ended in another state."}, "notes": ["A learned potential took the relaxation's first steps, and DFT finished it. No distortion of lower symmetry was looked for, except any that an order of spins or orbitals brings, so the crystal may be unstable against one.", "The hull is built from a list of measured and predicted phases of these elements, in the same method. Most of those were relaxed by a learned potential and then loosely by DFT, which in a few left the potential's cell as it was.", "In our tests the cohesive energies of 22 transition metals missed by 0.4 eV per atom on average, and a compound carries its elements' errors in proportion.", "The states at the Fermi level are averaged over about 0.1 eV.", "A label such as O1 counts that element's sites, in the structure's order.", "Our list of phases has no other structure of this formula, so none was compared.", "The relaxed crystal is itself among the listed phases, one from the Materials Project.", "Without a U, r²SCAN can turn an insulating oxide or halide with moments into a metal.", "The calculation leaves out spin–orbit coupling, which is strong on Ru, and can change or remove the moments, and with them the order and any gap.", "r²SCAN can give a metal moments that are too large, or that the real one lacks, and can choose the wrong order."], "caution": "Some of these results are doubtful; see the notes after them.", "structure": {"cell": {"a": 5.37, "b": 5.474, "c": 9.335, "beta": 125}, "sites": [["Ca", "4e", 0.2607, 0.048, 0.7505], ["Ti", "2a", 0, 0, 0], ["Ru", "2d", 0.5, 0, 0.5], ["O", "4e", 0.1682, 0.0189, 0.2482], ["O", "4e", 0.2454, 0.7095, 0.0419], ["O", "4e", 0.3348, 0.206, 0.0416]], "relaxed_in": "r²SCAN", "before_relaxation": {"source": "a calculated one from the Materials Project", "space_group": "P2_1/c", "cell": {"a": 5.43, "b": 5.533, "c": 9.443, "beta": 124.98}, "sites": [["Ca", "4e", 0.2598, 0.0456, 0.7502], ["Ti", "2a", 0, 0, 0], ["Ru", "2d", 0.5, 0, 0.5], ["O", "4e", 0.1652, 0.0231, 0.2477], ["O", "4e", 0.2462, 0.7101, 0.043], ["O", "4e", 0.335, 0.2056, 0.0422]]}}, "values": {"formation_energy_eV_per_atom": -2.756, "energy_above_hull_meV_per_atom": 5, "cohesive_energy_eV_per_atom": 5.98, "band_gap_eV": 0.0, "states_at_fermi_level_per_eV_per_atom": 0.26, "unenhanced_sommerfeld_coefficient_mJ_per_K2_per_mol_of_atoms": 0.61, "density_g_per_cm3": 4.8, "volume_Å3_per_atom": 11.24, "magnetic_order": "ferromagnetic", "kind_of_order_is_decided_in_this_method": true, "net_moment_μB_per_formula_unit": 2.0, "dimensions_of_bonding": 3, "is_polar": false, "nearest_neighbours_Å": {"Ti–O": 1.95, "Ru–O": 1.98, "Ca–O": 2.34}, "neighbours": {"Ca": "8 O at 2.34 to 2.67 Å [2 more O at 3.08 to 3.14 Å]", "Ti": "6 O (2 at 1.95 and 4 at 1.96 Å) [TiO₆ octahedron]", "Ru": "6 O (4 at 1.98 and 2 at 1.99 Å) [RuO₆ octahedron]", "O1": "1 Ti at 1.95 Å, 1 Ru at 1.98 Å (Ti–O–Ru 154°) and 2 Ca at 2.34 and 2.42 Å", "O2": "1 Ti at 1.96 Å, 1 Ru at 1.99 Å (Ti–O–Ru 153°) and 3 Ca (1 at 2.37, 1 at 2.58 and 1 at 2.67 Å)", "O3": "1 Ti at 1.96 Å, 1 Ru at 1.98 Å (Ti–O–Ru 153°) and 3 Ca (1 at 2.36, 1 at 2.58 and 1 at 2.66 Å)"}, "shortest_distances_of_other_pairs_Å": {"Ca–Ru": 3.12, "Ca–Ti": 3.13, "Ca–Ca": 3.76, "Ti–Ru": 3.82}, "lowest_mixture_of_other_formulas": [{"formula": "CaRuO3", "space_group": "Pnma", "share_of_atoms": 0.5, "formation_energy_eV_per_atom": -2.075, "structure_is_from": "the Materials Project"}, {"formula": "CaTiO3", "space_group": "Pnma", "share_of_atoms": 0.5, "formation_energy_eV_per_atom": -3.447, "structure_is_from": "the Materials Project"}], "energy_above_that_mixture_meV_per_atom": 5}, "notes_on_the_results": {"notes": ["Through its 8 O, Ca shares faces with 1 Ti and 1 Ru, edges with 4 Ca, 2 Ti and 2 Ru, and corners with 6 Ca, 1 Ti and 1 Ru. Through its 6 O, Ti shares faces with 2 Ca, edges with 4 Ca, and corners with 2 Ca and 6 Ru. Through its 6 O, Ru shares faces with 2 Ca, edges with 4 Ca, and corners with 2 Ca and 6 Ti.", "The formation energy is relative to fcc Ca, ω-Ti (lower in r²SCAN than its usual form), hcp Ru and O₂ molecules.", "The gap depends on the magnetic order: on the k-points of the final runs in r²SCAN, an order with opposed spins at +18.8 meV per Ru has a gap of about 0.4 eV, where the given order has none.", "Its electrons could fill whole bands, but these overlap the next by at least 0.80 eV."]}, "run_times": {"relaxation_and_ground_state": ["The learned potential PET-MAD, first guess at the structure, which DFT may not use (20 atoms): 12 s on 4 vCPUs (AMD EPYC).", "r²SCAN single point, 8 runs: from 11 s (20 atoms, 108 k-points, light settings) to 2.1 min (40 atoms, 60 k-points, spin-polarised, light settings) on 4 vCPUs, summing to 6.2 min.", "r²SCAN single point, 8 runs (spin-polarised): from 22 s (40 atoms, 54 k-points, light settings) to 72 s (40 atoms, 72 k-points, light settings) on 16 vCPUs, summing to 5.3 min.", "r²SCAN relaxation (20 atoms, 200 k-points, spin-polarised, 4 steps): 23 s on 16 vCPUs (AMD EPYC).", "r²SCAN relaxation (40 atoms, 48 k-points, spin-polarised, 8 steps): 7 s on one H100 GPU.", "r²SCAN single point with band energies (20 atoms, 392 k-points, bands at 260 k-points, spin-polarised): 51 s on 16 vCPUs (AMD EPYC).", "r²SCAN single point with band energies (20 atoms, 392 k-points, bands at 40 k-points, spin-polarised): 3.4 min on 4 vCPUs (Intel Xeon Platinum 8488C).", "Together these used 2.4 vCPU-hours and 7 s of an H100."]}}